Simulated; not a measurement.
{"formula": "MgNi6In6", "space_group": "Immm", "property": "orbital make-up of the electronic states", "method": {"name": "r²SCAN, with Löwdin's projections of the states", "program": "our DFT code", "known_error": "In our tests on 61 crystals, our DFT code and VASP agreed within 0.05 eV on a centre and 1 point on a share nine times in ten, but another choice of orbitals often changes a share by 10 to 60% of itself, and typically moves a centre by 0.1 eV, or by 0.3 for an early metal's d and 0.7 for a metal's p."}, "notes": ["Our DFT code projects the states on free atoms' orbitals, made orthogonal by Löwdin's method, and our own script averages over energy, so counts and shares are approximate.", "A shell's centre is the mean energy of the middle 80% of its filled states, over all its element's atoms, and its marks are the means around their 10% and 90% points. Its count includes its share of the bonds, so a formally empty shell has one too.", "Energies are from the Fermi level, and states are counted down to −12 eV, or −17 for In 5s and In 5p. A shell may have gaps between its marks, so its centre is a mean and needn't be a level. Weight in a distant band can pull a mark far out, and the centre too.", "Densities of states are of both spins, and are converged to about 5%, except beside narrow peaks and in dips. Those at the Fermi level are averaged over about 0.1 eV, so beside a steep edge they take in its tail.", "The rest of the states lies in shells that aren't named, such as most elements' outer s, or in no orbital, as between the atoms. Most metals' empty p shells aren't projected on, so their neighbours' counts and shares take in part of that weight.", "These states are calculated without spin–orbit coupling, which would split In 5p."], "caution": "The crystal's structure or ground state is in some doubt; see the notes after the results.", "structure": {"cell": {"a": 5.236, "b": 8.795, "c": 9.056}, "sites": [["Mg", "2a", 0, 0, 0], ["Ni", "4h", 0, 0.2552, 0.5], ["Ni", "8k", 0.25, 0.25, 0.25], ["In", "4g", 0, 0.3185, 0], ["In", "4i", 0, 0, 0.337], ["In", "4j", 0.5, 0, 0.1713]], "relaxed_in": "r²SCAN", "starting_structure": "a calculated one from the Alexandria database"}, "values": {"filled_shells": {"Ni 3d": {"electrons_per_atom": 8.9, "centre_eV": -1.74, "lower_mark_eV": -3.1, "upper_mark_eV": -0.8}, "In 5s": {"electrons_per_atom": 1.2, "centre_eV": -6.02, "lower_mark_eV": -9.3, "upper_mark_eV": -2.2}, "In 5p": {"electrons_per_atom": 2.4, "centre_eV": -3.71, "lower_mark_eV": -7.9, "upper_mark_eV": -0.9}}, "states_at_the_fermi_level_per_eV_per_atom": 0.4, "mean_states_per_eV_per_atom_in_ranges_from_the_fermi_level": {"−1.5 to 0 eV": 1.31, "−0.3 to 0 eV": 0.43, "0 to 0.3 eV": 0.49, "0 to 1.5 eV": 0.38}, "shares_at_the_fermi_level_percent": {"Ni 3d": 53, "In 5p": 34, "In 5s": 7, "the rest": 6}, "states_at_the_fermi_level_per_eV_per_atom_of_its_element": {"Ni 3d": 0.46, "In 5s": 0.065, "In 5p": 0.3}}, "ground_state": {"method": "r²SCAN", "program": "our DFT code", "energy_above_hull_meV_per_atom": 66, "magnetic_order": "ferromagnetic", "kind_of_order_is_decided_in_this_method": false}, "notes_on_the_results": {"notes": ["Within 1.5 eV of the Fermi level the density of states, per eV and atom and averaged over about 0.1 eV, is highest (2.65) at −1.00 eV. It stays above half of that from −2.68 to −0.73 eV, which reaches beyond those 1.5 eV. Within 1.5 eV of the Fermi level it is lowest (0.29) at +0.65 eV.", "The remaining notes are on the crystal's structure and ground state.", "The magnetic order is undecided, since the lowest states are too close to rank with confidence. DFT often gives a metal weak moments that the real one lacks, so this one's may not be real."]}, "run_times": {"this_property": ["Our DFT code, r²SCAN single point with density of states (13 atoms, 8×8×8 k-mesh, 15×15×15 k-mesh for the density of states, spin-polarised): 2.2 min on 16 vCPUs (AMD EPYC)."]}}